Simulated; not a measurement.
{"formula": "MgZnSe2", "space_group": "R3m", "property": "point defect", "of": {"defect": "Li on Mg's site"}, "method": {"name": "r²SCAN+rVV10 supercell at one k-point, searched from several starting structures in PBEsol, corrected for its size, and set against HSE06's band edges", "program": "VASP 6.6.1, with our DFT code for the band edges and the permittivity, and pydefect 0.10.1 for the correction", "known_error": "Twenty-four acceptors' levels were 0.26 eV from measured ones on average, and mostly too deep, and localised holes were up to 0.8 eV too deep; formation energies were 0.5 eV off for Schottky and Frenkel pairs, nearly all in halides, and a like calculation of neutral oxygen vacancies was 0.8 eV off."}, "notes": ["Charges from +1 to −1 were calculated, in a supercell of 48 atoms whose images lie 10.8 Å apart. There, at one mean-value k-point, away from Γ, VASP relaxed nine defect structures with PBEsol, and then, with r²SCAN+rVV10, the best at each charge that the defect held. A relaxation stops, often at its first step in the second functional, once it is predicted to gain under 4 meV more in the first or 8 meV in the second, and that gain is counted. One that runs out of steps may have up to 50 meV left. The size correction (after Kumagai and Oba) uses a static permittivity of 7.7 to 8.2 by axis.", "The remaining notes are on the crystal's structure and ground state.", "The gap in r²SCAN+rVV10 is typically 20 to 30% too narrow, by our tests."], "caution": "Some of these results are doubtful; see the notes after them.", "structure": {"cell": {"a": 4.084, "c": 20.106}, "sites": [["Mg", "3a", 0, 0, 0], ["Zn", "3a", 0, 0, 0.5001], ["Se", "3a", 0, 0, 0.1279], ["Se", "3a", 0, 0, 0.6216]], "relaxed_in": "r²SCAN+rVV10", "starting_structure": "a calculated one from the Alexandria database"}, "values": {"host_band_gap_eV": 2.77, "stable_charges": [0, -1], "further_charges_may_be_stable": true, "transition_levels": [{"charges": "0/-1", "above_valence_band_eV": 0.63, "below_conduction_band_eV": 2.13}], "formation_energy_with_fermi_level_at_valence_band_top_eV": {"0": 0.97, "-1": 1.61}, "formation_energy_with_fermi_level_in_mid_gap_eV": 0.23, "growth_for_these_energies": {"favours_the_defect": "most", "chemical_potentials_from_elements_at_0_K_eV": {"Li": -2.1, "Mg": -2.88}, "in_equilibrium_with": ["the phases into which the crystal would decompose, in its place", "solid MgSe from the Materials Project", "solid Li₂Se from the Materials Project", "solid MgSe₂ from the Materials Project"]}, "unpaired_electrons": {"0": 1, "-1": 0}}, "ground_state": {"method": "r²SCAN+rVV10", "program": "our DFT code", "energy_above_hull_meV_per_atom": 32, "magnetic_order": "none"}, "notes_on_the_results": {"notes": ["Aligned by the mean electrostatic potential, HSE06's valence-band top lies 0.33 eV below r²SCAN+rVV10's, and its conduction-band bottom 0.21 eV above r²SCAN+rVV10's, whose gap is 2.22 eV with the supercell's settings. Unless it is said below, a deep level stays put while those edges move, so its depth changes by that edge's shift.", "At the level (0/−1) the hole is localised on a single Se (one with 1 Li and 3 Zn neighbours), though it is at the point of spreading. Its energy is taken from the orbital that it empties, in the distorted cell with that orbital filled, since r²SCAN would spread it out, and moves with the valence-band top from r²SCAN to HSE06. In our tests holes that spread this far over their neighbours came out 0.2 to 0.3 eV too deep in a cell of the usual size. It isn't known whether the defect can turn positive, since no starting structure put a second hole into the first one's distortion.", "At a charge of −1, it has 4 Se at 2.45 to 2.50 Å, where Mg had 4 Se at 2.53 to 2.57 Å. At a charge of 0 the defect has the localised hole. 54% of its orbital is on one Se. The Se's 3 bonds to Zn, of 2.45 Å, lengthen by 0.07 Å, and its bond to Li, of 2.50 Å, lengthens by 0.46 Å. The Se moves 0.29 Å relative to those neighbours.", "These energies put the crystal 32 meV per atom above its competing phases of other formulas, so it is taken as level with them, which narrows the chemical potentials' range or fixes them.", "The following capture's numbers are only for information, and aren't settled, since the carrier is loosely trapped, and in GaN such a one's emission came out 0.8 eV too low. At a charge of 0 the defect can capture an electron from the conduction-band bottom, which frees 2.13 eV. The atoms then move, by 3.2 amu^½ Å in mass-weighted distance, and give 0.49 eV to phonons, so the emission peaks at 1.64 eV. Of that relaxation, 0.13 eV is the correction for the cell's size, mostly for the ions' polarisation beyond it. The motion and its forces are only those within the cell. By the forces that set off that motion, the phonons' mean energy is 25 meV, and so the Huang–Rhys factor is 20. That makes the band 0.26 eV wide at half its height in the cold, and 0.39 eV at 300 K. The two states' parabolas cross 1.4 eV up, which is the classical barrier to capture without light. Any error in HSE06's gap passes into these energies.", "These further numbers aren't settled. A state at a charge of +1 isn't counted, since this method can't put a further, loosely held hole on the same footing as the trapped first one. If it is counted, then by r²SCAN+rVV10's own states, at +1 and −1, without the trapped one, (+1/−1) lies 0.08 eV above the valence-band top.", "With the Fermi level less than 1.16 eV below the conduction-band bottom its energy is below zero, so it would form until it had pushed the Fermi level back.", "Only the nearest neighbours are listed, so longer bonds may be left out. HSE06 often makes so wide a gap too narrow, by a few tenths of an eV or, in the widest, by over 2 eV, so levels may lie further from one edge or both than is given, and one just inside the true gap may be missed. The edges' error also passes into the formation energies of charged states, and of those with a shallow or localised carrier.", "The remaining notes are on the crystal's structure and ground state.", "Another structure of this formula, one from Alexandria in space group Pna2_1, lies 8 meV per atom below the crystal."]}, "run_times": {"this_property": ["Our DFT code, r²SCAN single point, 2 runs (4 atoms): 5 s (108 k-points) and 8 s (500 k-points) on 4 vCPUs (AMD EPYC).", "Our DFT code, r²SCAN single point with band energies, 2 runs (4 atoms, 108 k-points): 4 s (bands at 3 k-points) and 6 s (bands at 68 k-points) on 4 vCPUs (AMD EPYC).", "Our DFT code, HSE06 single point (4 atoms, 108 k-points): 12 s on 16 vCPUs (AMD EPYC).", "Our DFT code, r²SCAN single point with band energies (4 atoms, 196 k-points, bands at 4 k-points): 4 s on 4 vCPUs (AMD EPYC).", "Our DFT code, r²SCAN DFPT Γ-point phonons, permittivity and Born charges with their ground state (4 atoms, 196 k-points, further k-points of its own for the field's response): 30 s on 4 vCPUs (AMD EPYC).", "pydefect, finite-size charge corrections, 15 runs: 2 to 4 s each on 4 vCPUs, summing to 37 s.", "Its runs, timed or not, include those on the perfect crystal, and any on an element, but not those behind its hull of competing phases."]}}